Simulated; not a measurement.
{"formula": "C22H26Br2N2O2", "space_group": "P-1", "property": "Bader charges", "method": {"name": "r²SCAN+rVV10, with Bader's analysis of the density", "program": "our DFT code", "known_error": "In our tests on over 100 crystals, our DFT code's and VASP's mean charges of an element differed by 0.01 e in the median, and by about 0.3 e at most, in perchlorates, where our DFT code's match a calculation with all the electrons."}, "notes": ["Sites are numbered by element in the order of the structure's list, and are given only where an element's atoms differ by 0.05 e or more.", "A Bader charge is not an oxidation state: in a salt it's usually smaller, and in an alloy it also counts how the atoms share the space.", "Our own script averages the atoms' charges, and gives any maximum of the density on a bond between two like atoms of a non-metal or metalloid to those atoms.", "The remaining notes are on the crystal's structure and ground state.", "In a crystal of molecules, the gap in r²SCAN+rVV10 was typically 35 to 45% narrower than by G₀W₀ in our tests."], "values": {"mean_charges_e": {"C": 0.15, "H": 0.07, "O": -1.22, "N": -1.28, "Br": -0.11}, "charges_of_unlike_sites_e": {"C1": 0.01, "C2": 0.0, "C3": 0.71, "C4": -0.11, "C5": 0.61, "C6": 0.36, "C7": 0.03, "C8": 0.0, "C9": -0.02, "C10": 0.03, "C11": 0.02, "H1": 0.08, "H2": 0.63, "H3": 0.02, "H4": 0.06, "H5": 0.02, "H6": -0.01, "H7": 0.0, "H8": 0.01, "H9": -0.01, "H10": -0.02, "H11": 0.06, "H12": 0.12, "H13": 0.01}, "mean_basin_volumes_Å3": {"C": 9.0, "H": 6.3, "O": 16.7, "N": 14.4, "Br": 37.8}}, "structure": {"cell": {"a": 7.958, "b": 8.223, "c": 9.282, "alpha": 66.04, "beta": 66.67, "gamma": 88.84}, "sites": [["C", "2i", 0.0194, 0.306, 0.4415], ["C", "2i", 0.0389, 0.1467, 0.5645], ["C", "2i", 0.1208, 0.9639, 0.2761], ["C", "2i", 0.1728, 0.4089, 0.2892], ["C", "2i", 0.2145, 0.0909, 0.5293], ["C", "2i", 0.2702, 0.2092, 1.0013], ["C", "2i", 0.302, 0.1443, 0.8614], ["C", "2i", 0.3466, 0.3569, 0.2556], ["C", "2i", 0.3671, 0.1972, 0.3738], ["C", "2i", 0.4173, 0.4424, 0.5852], ["C", "2i", 0.4638, 0.265, 0.6895], ["H", "2i", 0.1161, 0.6539, 0.5335], ["H", "2i", 0.1088, 0.8852, 0.7466], ["H", "2i", 0.175, 0.1395, 0.8426], ["H", "2i", 0.2563, 0.9225, 0.2608], ["H", "2i", 0.2527, 0.3509, 0.9542], ["H", "2i", 0.302, 0.4134, 0.558], ["H", "2i", 0.3288, 0.0054, 0.9091], ["H", "2i", 0.393, 0.1984, 0.0293], ["H", "2i", 0.3683, 0.52, 0.6618], ["H", "2i", 0.4202, 0.7051, 0.2843], ["H", "2i", 0.4665, 0.4398, 0.1369], ["H", "2i", 0.5015, 0.1545, 0.3488], ["H", "2i", 0.4863, 0.8083, 0.3911], ["O", "2i", 0.2359, 0.9372, 0.6423], ["N", "2i", 0.1048, 0.1061, 0.1585], ["Br", "2i", 0.1456, 0.6224, 0.1186]], "relaxed_in": "r²SCAN+rVV10", "starting_structure": "a measured one from the Crystallography Open Database"}, "ground_state": {"method": "r²SCAN+rVV10", "program": "our DFT code", "energy_above_hull_meV_per_atom": 205, "magnetic_order": "none"}, "notes_on_the_results": {"notes": ["The remaining notes are on the crystal's structure and ground state.", "Its volume ends 6% smaller than in the measured structure from which it began. The calculation leaves out thermal and zero-point expansion."]}, "run_times": {"this_property": ["Our DFT code, r²SCAN+rVV10 single point with Bader charges (54 atoms, 96 k-points): 28 s on 16 vCPUs (AMD EPYC)."]}}